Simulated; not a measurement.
{"formula": "Sr2ZnSnO5", "space_group": "Cmc2_1", "property": "Bader charges", "method": {"name": "r²SCAN, with Bader's analysis of the density", "program": "our DFT code", "known_error": "In our tests on over 100 crystals, our DFT code's and VASP's mean charges of an element differed by 0.01 e in the median, and by about 0.3 e at most, in perchlorates, where our DFT code's match a calculation with all the electrons."}, "notes": ["Sites are numbered by element in the order of the structure's list, and are given only where an element's atoms differ by 0.05 e or more.", "A Bader charge is not an oxidation state: in a salt it's usually smaller, and in an alloy it also counts how the atoms share the space.", "Our own script averages the atoms' charges, and gives any maximum of the density on a bond between two like atoms of a non-metal or metalloid to those atoms.", "The values leave out spin–orbit coupling.", "The remaining notes are on the crystal's structure and ground state.", "The gap of an oxide of Zn, Cd, In or tetravalent Sn in r²SCAN is often half the real one."], "values": {"mean_charges_e": {"Sr": 1.59, "Zn": 1.23, "Sn": 2.43, "O": -1.37}, "charges_of_unlike_sites_e": {"O1": -1.31, "O2": -1.38, "O3": -1.36, "O4": -1.4, "O5": -1.4}, "mean_basin_volumes_Å3": {"Sr": 16.0, "Zn": 10.5, "Sn": 10.6, "O": 14.1}}, "structure": {"cell": {"a": 3.305, "b": 14.142, "c": 10.568}, "sites": [["Sr", "4a", 0, 0.1007, 0], ["Sr", "4a", 0, 0.1309, 0.3769], ["Zn", "4a", 0, 0.4608, 0.2296], ["Sn", "4a", 0, 0.2143, 0.6637], ["O", "4a", 0, 0.067, 0.6385], ["O", "4a", 0, 0.28, 0.033], ["O", "4a", 0, 0.3055, 0.2901], ["O", "4a", 0, 0.357, 0.6814], ["O", "4a", 0, 0.4971, 0.8982]], "relaxed_in": "r²SCAN", "starting_structure": "a calculated one from the Alexandria database"}, "ground_state": {"method": "r²SCAN", "program": "our DFT code", "energy_above_hull_meV_per_atom": 67, "magnetic_order": "none"}, "run_times": {"this_property": ["Our DFT code, r²SCAN single point with Bader charges (18 atoms, 180 k-points): 54 s on 4 vCPUs (AMD EPYC)."]}}